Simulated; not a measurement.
{"formula": "TlFe2I8", "space_group": "C2/m", "property": "relaxed structure and formation energy", "method": {"name": "r²SCAN+U+rVV10 (U = 2.5 eV on Fe)", "program": "our DFT code", "known_error": "On oxides and halides with a U in our tests, it missed measured formation enthalpies by 0.03 eV per atom and volumes by 2% on average. Its competing phases and elements may have used any of our builds. Put on one zero, their energies agreed within 0.13 meV per atom in nine of ten, but about one magnetic run in fifty ended in another state."}, "notes": ["A learned potential took the relaxation's first steps, and DFT finished it. No distortion of lower symmetry was looked for, except any that an order of spins or orbitals brings, so the crystal may be unstable against one.", "The values with spin–orbit coupling rest on a further run, with no atom moved and the spins started along c. All the others leave it out. In our tests on six compounds, our DFT code and VASP differed by 0.01 eV per atom on average in the coupling's effect on the formation energy.", "The hull is built from a list of measured and predicted phases of these elements, in the same method. Most of those were relaxed by a learned potential and then loosely by DFT, which in a few left the potential's cell as it was.", "The energies of the metals with a U, and of O₂, F₂ and Cl₂, each have a shift that is fitted to measured formation enthalpies.", "A label such as I1 counts that element's sites, in the structure's order.", "The formation energy is relative to hcp Tl, Fe's fitted energy and solid I₂.", "Our list of phases has no other structure of this formula, so none was compared.", "Its gap is called direct or indirect in the zone of the magnetic cell, which is twice as large as the crystal's primitive cell and folds its bands.", "In our tests on five chlorides and bromides, the gap in r²SCAN with a U was up to 1.5 eV too narrow.", "r²SCAN+U+rVV10 can choose the wrong magnetic order, or give one to a crystal that really has none."], "caution": "Some of these results are doubtful; see the notes after them.", "values": {"formation_energy_eV_per_atom": -0.268, "energy_above_hull_meV_per_atom": 107, "band_gap_eV": 0.31, "gap_is_direct": false, "least_direct_gap_eV": 0.34, "density_g_per_cm3": 4.95, "volume_Å3_per_atom": 40.56, "magnetic_order": "antiferromagnetic", "kind_of_order_is_decided_in_this_method": true, "net_moment_μB_per_formula_unit": 0.0, "formation_energy_with_spin_orbit_eV_per_atom": -0.254, "band_gap_with_spin_orbit_eV": 0.28, "dimensions_of_bonding": 1, "is_polar": false, "nearest_neighbours_Å": {"Fe–I": 2.52, "Tl–I": 3.13}, "neighbours": {"Tl": "6 I (2 at 3.13 and 4 at 3.17 Å) [TlI₆ octahedron, angles 80 to 100°]", "Fe": "4 I (1 at 2.52, 1 at 2.57 and 2 at 2.58 Å) [FeI₄ tetrahedron, angles 104 to 112°]", "I1": "1 Fe at 2.57 Å and 1 Tl at 3.13 Å (Fe–I–Tl 121°)", "I2": "1 Fe at 2.52 Å", "I3": "1 Fe at 2.58 Å and 1 Tl at 3.17 Å (Fe–I–Tl 86°)"}, "shortest_distances_of_other_pairs_Å": {"Tl–Fe": 3.96}, "lowest_mixture_of_other_formulas": [{"formula": "FeI2", "space_group": "C2/m", "share_of_atoms": 0.545, "formation_energy_eV_per_atom": -0.431, "structure_is_from": "the Materials Project"}, {"formula": "TlI3", "space_group": "Pnma", "share_of_atoms": 0.364, "formation_energy_eV_per_atom": -0.383, "structure_is_from": "the Materials Project"}, {"formula": "I2", "share_of_atoms": 0.091}], "energy_above_that_mixture_meV_per_atom": 107}, "structure": {"cell": {"a": 14.787, "b": 8.554, "c": 7.092, "beta": 95.89}, "sites": [["Tl", "2a", 0, 0, 0], ["Fe", "4i", 0.1829, 0, 0.6296], ["I", "4i", 0.1824, 0, 0.2674], ["I", "4i", 0.3477, 0, 0.7601], ["I", "8j", 0.0958, 0.2384, 0.7418]], "relaxed_in": "r²SCAN+U+rVV10 (U = 2.5 eV on Fe)", "before_relaxation": {"source": "a calculated one from the Alexandria database", "space_group": "C2/m", "cell": {"a": 15.389, "b": 9.443, "c": 7.357, "beta": 94.71}, "sites": [["Tl", "2a", 0, 0, 0], ["Fe", "4i", 0.18, 0, 0.6257], ["I", "4i", 0.174, 0, 0.278], ["I", "4i", 0.3391, 0, 0.7287], ["I", "8j", 0.1013, 0.2148, 0.7494]]}}, "notes_on_the_results": {"notes": ["Through its 6 I, Tl shares edges with 2 Fe, and corners with 2 Fe. Through its 4 I, Fe shares an edge with 1 Tl, and a corner with 1 Tl.", "The strongest bonds, judged by their lengths, form chains, and the shortest contact between those is I–I at 3.98 Å.", "Occupations of the d shells' natural orbitals, out of 1 for each spin, with U = 2.5 eV on Fe: Fe, majority 1.00 × 5 and minority 0.33, 0.30, 0.29, 0.14, 0.12.", "The electrons with a U may settle in several states, and this is the lowest that a search found in this cell.", "Spin–orbit coupling changes the gap by at most a third, and on average narrows the direct gaps by under a third of the least one, so the bands are taken not to be inverted by it. Its band edges weren't searched for again with spin–orbit coupling, so its gap with that may be too wide."]}, "run_times": {"relaxation_and_ground_state": ["The learned potential PET-OMat, first guess at the structure, which DFT may not use (11 atoms): 11 s on 4 vCPUs (AMD EPYC).", "Our DFT code, r²SCAN+U+rVV10 single point, 4 runs (11 atoms): from 14 s (24 k-points, spin-polarised) to 22 s (48 k-points, light settings) on 4 vCPUs, summing to 72 s.", "Our DFT code, r²SCAN+U+rVV10 single point, 23 runs (spin-polarised): from 8 s (22 atoms, 8 k-points, light settings) to 39 s (11 atoms, 128 k-points) on 16 vCPUs, summing to 6.9 min.", "Our DFT code, r²SCAN+U+rVV10 search for the lowest filling of the orbitals, 2 runs (spin-polarised, light settings): 67 s (22 atoms, 4 k-points) and 93 s (11 atoms, 6 k-points) on 4 vCPUs.", "Our DFT code, r²SCAN+U+rVV10 relaxation, 4 runs (spin-polarised): from 41 s (11 atoms, 36 k-points, 9 steps) to 2.5 min (22 atoms, 108 k-points, 6 steps) on 16 vCPUs (Intel Xeon), summing to 4.8 min.", "Our DFT code, r²SCAN+U+rVV10 single point with band energies, 3 runs (22 atoms, spin-polarised): from 35 s (18 k-points, bands at 14 k-points) to 3.0 min (108 k-points, bands at 77 k-points) on 16 vCPUs (Intel Xeon), summing to 5.8 min.", "Our DFT code, r²SCAN+U+rVV10+SOC single point with band energies (22 atoms, 18 k-points, bands at 14 k-points): 2.2 min on 16 vCPUs (Intel Xeon).", "Together these used 5.5 vCPU-hours."]}}